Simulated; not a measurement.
{"formula": "HgZn3O4", "space_group": "Pmn2_1", "property": "dielectric response", "method": {"name": "r²SCAN perturbation theory, at 0 K", "program": "dft", "known_error": "In our tests against measurements, in r²SCAN, electronic permittivities were typically 5% off (81 crystals)."}, "notes": ["The remaining notes are on the crystal's structure and ground state.", "The ground state's two gaps alone don't show whether spin–orbit coupling has inverted the bands.", "The gap of an oxide of Zn, Cd, In or tetravalent Sn in r²SCAN is often half the real one."], "caution": "Some of these results are doubtful; see the notes after them.", "structure": {"cell": {"a": 6.677, "b": 5.777, "c": 5.411}, "sites": [["Hg", "2a", 0, 0.1637, 0], ["Zn", "2a", 0, 0.8217, 0.4977], ["Zn", "4b", 0.2486, 0.336, 0.4956], ["O", "2a", 0, 0.157, 0.4234], ["O", "2a", 0, 0.7935, 0.861], ["O", "4b", 0.2266, 0.6501, 0.3578]], "relaxed_in": "r²SCAN", "starting_structure": "a calculated one from the Alexandria database"}, "values": {"static_permittivity": null, "electronic_permittivity": null, "ionic_permittivity": null, "refractive_index": null, "principal_refractive_indices": null, "birefringence": null, "reflectance_below_the_gap": null, "electronic_polarisability_Å3_per_formula_unit": null, "static_permittivity_tensor": null, "electronic_permittivity_tensor": null, "born_charges_e": null, "infrared_active_frequencies_cm-1": null, "permittivity_that_each_adds": null, "other_optical_frequencies_cm-1": null, "highest_polar_longitudinal_frequency_cm-1": null}, "ground_state": {"method": "r²SCAN", "program": "dft", "energy_above_hull_meV_per_atom": 54, "magnetic_order": "none"}, "notes_on_the_results": {"notes": ["The k-mesh may be coarse for the vibrations. It wasn't refined further, since a small error in their forces would change the static permittivity by under 4%.", "The numbers that follow are only as calculated, and are too unsure to count as results. In r²SCAN the least direct gap is only 0.11 eV, under our limit of 0.3 eV, below which the response to a field may not be converged.", "Electronic permittivity ε∞, with the ions held: 10.22 along a, 8.89 along b and 7.91 along c, with a mean of 9.01. Well below the gap and above the vibrations, the mean gives a refractive index of 3.001, and the birefringence is 0.385. The least direct gap is only 0.11 eV in r²SCAN, whose gaps are usually too narrow, so the electronic permittivity and the figures that grow with it may be too large. In our tests r²SCAN's ε∞ was 7% above measurement in GaAs, but 29% in Cu₂O, whose band edge has d states.", "Born charges in e, as means over directions: Hg +2.70, Zn1 +2.25, Zn2 +2.26, O1 −2.38 (principal values −2.66, −2.24 and −2.23), O2 −2.35, O3 −2.38. For a shift and a field along c they are +2.81, +2.24, +2.22, −2.66, −2.28 and −2.27.", "Static permittivity, with the ions free and the cell held: 18.1 along a, 16.2 along b and 16.5 along c, with a mean of 16.9. Of the 7.93 that the ions add to the mean permittivity, 1.98 comes from the vibration at 316 cm⁻¹ (kinetic energy 88% O and 11% Zn), 1.97 from that at 328 cm⁻¹ (84% O and 15% Zn) and 1.24 from that at 340 cm⁻¹ (89% O and 10% Zn). The lowest vibration that adds 0.1 or more is at 70 cm⁻¹ (46% Hg, 44% Zn and 10% O), and adds 0.29. The polar vibrations' mean frequency, weighted by what each adds and taken over inverse squares, is 187 cm⁻¹.", "Optical vibrations at Γ, without the longitudinal shift, run from 44 to 541 cm⁻¹, and number 45. The lowest optical vibration's kinetic energy is 84% Hg and 10% Zn, and the highest one's 97% O. With the field that a long polar wave brings, the highest frequency in any direction is 542 cm⁻¹.", "Spin–orbit coupling may invert the bands, and these values, which leave it out, could then be far off."]}, "run_times": {"this_property": ["r²SCAN DFPT Γ-point phonons, permittivity and Born charges with their ground state (16 atoms, 200 k-points, 1,680-point k-mesh for the density and further k-points of its own for the field's response): 12 s on one H100 GPU."]}}